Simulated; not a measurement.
{"formula": "MnIr2Ga8", "space_group": "C2/m", "property": "magnetic ground state among collinear orders", "method": {"name": "r²SCAN", "program": "dft", "known_error": "On metals of V to Ni other than oxides and halides in our tests, it told rightly whether a magnet has a net moment or is an antiferromagnet in 82 of 96, made strong magnets' net moments 14% too large on average, and gave moments to 13 of 22 that have no magnetic order. Its competing phases and elements may have used any of our builds. Put on one zero, their energies agreed within 0.13 meV per atom in nine of ten, but about one magnetic run in fifty ended in another state."}, "notes": ["The moments are spins alone, and a site's is that within a sphere whose radius is about 0.4 of its atom's shortest bond.", "The values with spin–orbit coupling rest on a further run, with no atom moved and the spins started along c. All the others leave it out.", "Plain r²SCAN's moments in the antiferromagnetic metals that we tested were about right where the measured ones are large, but 1 to 2 μB too high where those are about 2 μB or less. Plain r²SCAN also gives moments, small or large, to many metals that have no magnetic order."], "caution": "Some of these results are doubtful; see the notes after them.", "values": {"magnetic_order": "antiferromagnetic", "kind_of_order_is_decided_in_this_method": true, "net_moment_μB_per_formula_unit": 0.0, "site_moments_μB": {"Mn": [2.03, -2.03]}, "with_spin_orbit": {"sizes_of_spin_moments_μB": {"Mn": 2.04}}, "without_it_on_the_same_k_points": {"sizes_of_spin_moments_μB": {"Mn": 2.04}}, "list_of_orders": [{"order": "the ground state's order (spins opposed in all of the Mn–Mn pairs at 4.59 Å and all at 6.86 Å)", "energy_meV_per_magnetic_atom": -62}, {"order": "spins opposed in all of the Mn–Mn pairs at 4.59 Å and half at 6.86 Å", "energy_meV_per_magnetic_atom": -54}, {"order": "spins opposed in all of the Mn–Mn pairs at 4.59 Å and none at 6.86 Å", "energy_meV_per_magnetic_atom": -39}, {"order": "spins opposed in none of the Mn–Mn pairs at 4.59 Å and half at 6.86 Å", "energy_meV_per_magnetic_atom": -15.6}, {"order": "parallel spins", "energy_meV_per_magnetic_atom": 0}]}, "structure": {"cell": {"a": 10.662, "b": 8.641, "c": 4.584, "beta": 112.15}, "sites": [["Mn", "2a", 0, 0, 0], ["Ir", "4i", 0.3164, 0, 0.0579], ["Ga", "4i", 0.1307, 0, 0.5406], ["Ga", "4i", 0.4233, 0, 0.66], ["Ga", "8j", 0.1335, 0.2219, 0.0122]], "relaxed_in": "r²SCAN", "starting_structure": "a calculated one from the Alexandria database"}, "ground_state": {"method": "r²SCAN", "program": "dft", "energy_above_hull_meV_per_atom": 102}, "notes_on_the_results": {"notes": ["By their coarse meshes of k-points, the list's energies can be several meV off.", "Spins are opposed in all of the Mn–Mn pairs at 4.58 Å.", "This is the lowest state found from 11 collinear starts. The list's distances and energies, per Mn, are from rougher runs with fewer k-points, on the structure relaxed from parallel spins. With the two compared states relaxed and with the full k-points, this state lies 69 meV per Mn below parallel spins. The list leaves out further states, from +1.2 up."]}}